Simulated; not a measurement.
{"formula": "Ba2SrS3", "space_group": "P-3m1", "property": "effective masses", "method": {"name": "r²SCAN+rVV10 without spin–orbit coupling or phonons, as the bare bands' conductivity masses, averaged over each edge's carriers at 300 K", "program": "The DFT code and BoltzTraP2 26.3.1", "known_error": "In our tests against HSE06 with spin–orbit coupling, r²SCAN's mean masses were 8% off for the electrons of 12 semiconductors and 13% off for the holes of nine, which were mostly too light."}, "notes": ["A carrier's mass is the harmonic mean over directions.", "The distance to the next band is the least at one k-point, among the states within 0.1 eV of the edge.", "The remaining notes are on the crystal's structure and ground state.", "The gap in r²SCAN+rVV10 is typically 20 to 30% too narrow, by our tests."], "structure": {"cell": {"a": 4.427, "c": 10.878}, "sites": [["Ba", "2d", "1/3", "2/3", 0.3271], ["Sr", "1a", 0, 0, 0], ["S", "1b", 0, 0, 0.5], ["S", "2d", "1/3", "2/3", 0.8457]], "relaxed_in": "r²SCAN+rVV10", "starting_structure": "a calculated one from the Open Quantum Materials Database"}, "values": {"electron_mass_mₑ": 0.44, "electron_masses_by_direction_mₑ": {"in the ab plane": 0.44, "along c": 0.45}, "electron_density_of_states_mass_mₑ": 1.1, "effective_density_of_conduction_states_at_300_K_per_cm3": 2.8e+19, "conduction_bottom_at": "M", "distance_to_the_next_conduction_band_eV": 1.52, "hole_mass_mₑ": 0.96, "hole_masses_by_direction_mₑ": {"in the ab plane": 0.93, "along c": 1.0}, "hole_density_of_states_mass_mₑ": 1.8, "effective_density_of_valence_states_at_300_K_per_cm3": 6.2e+19, "valence_top_at": "Γ", "distance_to_the_next_valence_band_eV": 0.0}, "ground_state": {"method": "r²SCAN+rVV10", "program": "dft", "energy_above_hull_meV_per_atom": 12, "magnetic_order": "none"}, "run_times": {"this_property": ["r²SCAN+rVV10 single point with band energies, 2 runs (6 atoms, 75 k-points): 9 s (bands at 50 k-points) and 13 s (bands at 93 k-points) on 4 vCPUs (AMD EPYC).", "r²SCAN+rVV10 single point with band energies, 4 runs (6 atoms, 75 k-points): from 5 s (bands at 249 k-points) to 12 s (bands at 224 k-points) on 16 vCPUs, summing to 31 s.", "BoltzTraP2, band interpolation and Boltzmann transport (6 atoms, 5 bands, 576 irreducible k-points): 45 s on 4 vCPUs (AMD EPYC).", "Together these used 13 vCPU-minutes."]}}